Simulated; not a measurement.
{"formula": "Hf2TaBi", "space_group": "P4/mmm", "property": "orbital make-up of the electronic states", "method": {"name": "r²SCAN, with Löwdin's projections of the states", "program": "our DFT code", "known_error": "In our tests on 61 crystals, our DFT code and VASP agreed within 0.05 eV on a centre and 1 point on a share nine times in ten, but another choice of orbitals often changes a share by 10 to 60% of itself, and typically moves a centre by 0.1 eV, or by 0.3 for an early metal's d and 0.7 for a metal's p."}, "notes": ["Our DFT code projects the states on free atoms' orbitals, made orthogonal by Löwdin's method, and our own script averages over energy, so counts and shares are approximate.", "A shell's centre is the mean energy of the middle 80% of its filled states, over all its element's atoms, and its marks are the means around their 10% and 90% points. Its count includes its share of the bonds, so a formally empty shell has one too.", "Energies are from the Fermi level, and states are counted down to −17 eV. A shell may have gaps between its marks, so its centre is a mean and needn't be a level. Weight in a distant band can pull a mark far out, and the centre too.", "Densities of states are of both spins, and are converged to about 5%, except beside narrow peaks and in dips. Those at the Fermi level are averaged over about 0.1 eV, so beside a steep edge they take in its tail.", "The rest of the states lies in shells that aren't named, such as most elements' outer s, or in no orbital, as between the atoms. Most metals' empty p shells aren't projected on, so their neighbours' counts and shares take in part of that weight.", "These states are calculated without spin–orbit coupling, which would split Bi 6p, Hf 5d and Ta 5d."], "values": {"filled_shells": {"Hf 5d": {"electrons_per_atom": 3.1, "centre_eV": -2.02, "lower_mark_eV": -5.5, "upper_mark_eV": -0.4}, "Ta 5d": {"electrons_per_atom": 4.1, "centre_eV": -1.54, "lower_mark_eV": -3.5, "upper_mark_eV": -0.5}, "Bi 6s": {"electrons_per_atom": 1.6, "centre_eV": -12.06, "lower_mark_eV": -13.0, "upper_mark_eV": -8.4}, "Bi 6p": {"electrons_per_atom": 3.5, "centre_eV": -3.82, "lower_mark_eV": -6.0, "upper_mark_eV": -1.3}}, "states_at_the_fermi_level_per_eV_per_atom": 0.61, "mean_states_per_eV_per_atom_in_ranges_from_the_fermi_level": {"−1.5 to 0 eV": 0.99, "−0.3 to 0 eV": 0.62, "0 to 0.3 eV": 0.69, "0 to 1.5 eV": 0.68}, "shares_at_the_fermi_level_percent": {"Hf 5d": 56, "Ta 5d": 27, "Bi 6p": 5, "Bi 6s": 3, "the rest": 10}, "states_at_the_fermi_level_per_eV_per_atom_of_its_element": {"Hf 5d": 0.68, "Ta 5d": 0.67, "Bi 6s": 0.066, "Bi 6p": 0.11}}, "structure": {"cell": {"a": 3.651, "c": 6.407}, "sites": [["Hf", "2g", 0, 0, 0.238], ["Ta", "1c", 0.5, 0.5, 0], ["Bi", "1d", 0.5, 0.5, 0.5]], "relaxed_in": "r²SCAN", "starting_structure": "a calculated one from the Alexandria database"}, "ground_state": {"method": "r²SCAN", "program": "our DFT code", "energy_above_hull_meV_per_atom": 72, "magnetic_order": "none"}, "notes_on_the_results": {"notes": ["Within 1.5 eV of the Fermi level the density of states, per eV and atom and averaged over about 0.1 eV, is highest (1.38) at −1.40 eV. It stays above half of that from −2.18 to −0.48 eV, which reaches beyond those 1.5 eV. Within 1.5 eV of the Fermi level it is lowest (0.45) at +0.45 eV."]}, "run_times": {"this_property": ["Our DFT code, r²SCAN single point with density of states (4 atoms, 600 k-points, 3,240-point k-mesh for the density of states): 19 s on 4 vCPUs (AMD EPYC)."]}}